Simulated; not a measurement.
{"material": "AlN with Lu on 41.7% of the cation sites, stress-free", "series": ["AlN with 20 X on cation sites, in a cell of 48 formula units, stress-free: the element X changes", "AlN with n Lu on cation sites, in a cell of 48 formula units, stress-free: the number n changes"], "method": "Plane-wave PAW DFT in our DFT code, with static nuclei, in a neutral periodic cell of 48 formula units, Al28Lu20N48. Structures were searched with the learned potential PET-MAD, which also proposed the steps, and relaxed on r²SCAN+rVV10's forces at the k-point (¼, ¼, ¼). Values in r²SCAN, PBEsol and LDA are each relaxed again in that functional, on its own lattice, and HSE06's are single points on the r²SCAN+rVV10 structures. Energies, gaps and charges are taken on four k-points that include Γ, after a search for lower electronic states, which also tries spin in the main method, and in the others if the gap is narrow. A gap is between the last filled and the first empty level there, a defect's included. The smooth cutoff is centred at 570 eV, or 510 eV in HSE06. The cell's size and c/a are free, and it keeps its hexagonal or cubic shape. The cations are in one fixed quasi-random arrangement. Coordinations are Hoppe's effective ones, with their weighted bond lengths. The layered structure is the wurtzite's own cell, relaxed with each column's mean buckling held at zero, so it needn't be a minimum. Rock salt and zinc blende have a quasi-random arrangement of their own. Two cells' levels are lined up by the mean electrostatic potential at their N atoms. There is no vibrational, surface or interface energy.", "known_errors": ["The checks against measurements give mean differences, for r²SCAN+rVV10 unless another method is named. Our marks were set beforehand. A value's is in brackets, and changes between compositions or stresses have to be within 50% of their size, with 80% going the right way.", "The lattice constant a, against AlScN and GaScN films: 0.8% off on 13 values (mark 1%); the changes are 31% off; 9 of 9 go the right way. This met our marks.", "The ratio c/a, against AlScN, AlBN, GaScN and ZnMgO films: 0.9% off on 20 values (mark 1.5%); the changes are 33% off; 12 of 12 go the right way. This met our marks.", "The HSE06 gap, against AlScN, AlBN, AlYN and ZnMgO films: 12% off on 13 values (mark 10%); the changes are 39% off; 7 of 8 go the right way. This missed our marks.", "The dopant's share past which rock salt is lower than wurtzite, against where it first appears in films: 33% off on 4 values (mark 25%). This missed our marks. It's 49% against 35 to 40% in AlScN, 37% against 58% in ZnMgO, and 19% against 30% in AlCrN.", "Other dopants weren't checked, nor the effects of vacancies or strain.", "VASP's r²SCAN+rVV10 differs by 1% on 7 energies (of 339 meV per formula unit on average).", "In undoped crystals, on 33 energies (of 350 meV per formula unit on average), the differences from the RPA are 3% for r²SCAN+rVV10, 5% for r²SCAN, 9% for PBEsol, 6% for LDA and 4% for HSE06.", "A doped cell's stress-free phases are searched twice, the second time harder. So a lower form may remain.", "Another quasi-random arrangement of the dopants changed 36 energies between phases by 5% on average, and 27 meV per formula unit at most."], "energy_over_the_wurtzite_phase_meV_per_formula_unit": {"layered hexagonal (held flat)": {"r²SCAN+rVV10": 127.6, "r²SCAN": 136.5, "PBEsol": 97.3, "LDA": 93.5, "HSE06": 129.6, "methods_agree_on_the_sign": "yes"}, "rock salt": {"r²SCAN+rVV10": 193.5, "r²SCAN": 238.1, "PBEsol": 132.4, "LDA": 119.2, "HSE06": 217.1, "methods_agree_on_the_sign": "yes"}, "zinc blende": {"r²SCAN+rVV10": 103.1, "r²SCAN": 101.6, "PBEsol": 99.1, "LDA": 101.9, "HSE06": 107.8, "methods_agree_on_the_sign": "yes"}}, "lowest_of_these": {"r²SCAN+rVV10": "wurtzite", "r²SCAN": "wurtzite", "PBEsol": "wurtzite", "LDA": "wurtzite", "HSE06": "wurtzite"}, "changes": {"from": "AlN, stress-free", "the layered hexagonal (held flat) phase's energy over the wurtzite phase's, in meV per formula unit": {"r²SCAN+rVV10": -89.8, "r²SCAN": -90.9, "PBEsol": -87.4, "LDA": -87.7, "HSE06": -86.3, "methods_agree_on_the_sign": "yes"}, "the rock salt phase's energy over the wurtzite phase's, in meV per formula unit": {"r²SCAN+rVV10": -107.4, "r²SCAN": -104.1, "PBEsol": -76.3, "LDA": -74.8, "HSE06": -73.3, "methods_agree_on_the_sign": "yes"}, "the zinc blende phase's energy over the wurtzite phase's, in meV per formula unit": {"r²SCAN+rVV10": 55.2, "r²SCAN": 53.3, "PBEsol": 54.6, "LDA": 56.8, "HSE06": 55.5, "methods_agree_on_the_sign": "yes"}, "the wurtzite phase's gap, in eV": {"r²SCAN+rVV10": -1.58, "r²SCAN": -1.57, "PBEsol": -1.31, "LDA": -1.45, "HSE06": -1.6, "methods_agree_on_the_sign": "yes"}, "the wurtzite phase's last filled and first empty levels, in eV": {"HSE06": [0.21, -1.38]}}, "phases": {"wurtzite": {"search": "PET-MAD relaxed 51 starts, of which 51 kept this phase, and r²SCAN+rVV10 refined 2.", "r²SCAN+rVV10": {"a_A": 3.367, "c_A": 5.138, "c_over_a": 1.526, "mean_u": 0.3953, "least_and_most_buckling_of_a_column_A": [0.3, 0.71], "volume_per_cation_site_A3": 25.22, "by_element": {"Al": {"coordination": 3.9, "bond_A": 1.924, "bader_charge_e": 2.48}, "Lu": {"coordination": 4.0, "bond_A": 2.168, "bader_charge_e": 1.92}, "N": {"coordination": 3.6, "bond_A": 1.987, "bader_charge_e": -2.25}}}, "r²SCAN": {"a_A": 3.371, "c_A": 5.157}, "PBEsol": {"a_A": 3.372, "c_A": 5.124}, "LDA": {"a_A": 3.345, "c_A": 5.071}, "gap_eV": {"r²SCAN+rVV10": 3.31, "r²SCAN": 3.33, "PBEsol": 2.8, "LDA": 2.97, "HSE06": 4.03}}, "layered hexagonal (held flat)": {"r²SCAN+rVV10": {"a_A": 3.545, "c_A": 4.485, "c_over_a": 1.265, "mean_u": 0.5, "least_and_most_buckling_of_a_column_A": [0.0, 0.0], "volume_per_cation_site_A3": 24.41, "by_element": {"Al": {"coordination": 4.2, "bond_A": 1.976, "bader_charge_e": 2.49}, "Lu": {"coordination": 4.7, "bond_A": 2.205, "bader_charge_e": 1.93}, "N": {"coordination": 4.1, "bond_A": 2.047, "bader_charge_e": -2.26}}}, "r²SCAN": {"a_A": 3.551, "c_A": 4.498}, "PBEsol": {"a_A": 3.551, "c_A": 4.465}, "LDA": {"a_A": 3.522, "c_A": 4.421}, "gap_eV": {"r²SCAN+rVV10": 1.74, "r²SCAN": 1.78, "PBEsol": 1.32, "LDA": 1.22, "HSE06": 2.53}, "last_filled_and_first_empty_levels'_shifts_from_the_wurtzite_phase_eV": {"HSE06": [1.12, -0.39]}}, "rock salt": {"search": "PET-MAD relaxed 51 starts, of which 51 kept this phase, and r²SCAN+rVV10 refined 4.", "r²SCAN+rVV10": {"a_A": 4.405, "volume_per_cation_site_A3": 21.37, "by_element": {"Al": {"coordination": 5.1, "bond_A": 2.062, "bader_charge_e": 2.5}, "Lu": {"coordination": 5.7, "bond_A": 2.272, "bader_charge_e": 1.95}, "N": {"coordination": 5.0, "bond_A": 2.13, "bader_charge_e": -2.27}}}, "r²SCAN": {"a_A": 4.42}, "PBEsol": {"a_A": 4.394}, "LDA": {"a_A": 4.355}, "gap_eV": {"r²SCAN+rVV10": 1.58, "r²SCAN": 1.66, "PBEsol": 1.04, "LDA": 0.93, "HSE06": 2.38}, "last_filled_and_first_empty_levels'_shifts_from_the_wurtzite_phase_eV": {"HSE06": [1.01, -0.64]}}, "zinc blende": {"search": "PET-MAD relaxed 51 starts, of which 51 kept this phase, and r²SCAN+rVV10 refined 2.", "r²SCAN+rVV10": {"a_A": 4.665, "volume_per_cation_site_A3": 25.38, "by_element": {"Al": {"coordination": 4.0, "bond_A": 1.925, "bader_charge_e": 2.48}, "Lu": {"coordination": 4.0, "bond_A": 2.168, "bader_charge_e": 1.9}, "N": {"coordination": 3.6, "bond_A": 1.987, "bader_charge_e": -2.23}}}, "r²SCAN": {"a_A": 4.674}, "PBEsol": {"a_A": 4.666}, "LDA": {"a_A": 4.626}, "gap_eV": {"r²SCAN+rVV10": 2.95, "r²SCAN": 2.99, "PBEsol": 2.5, "LDA": 2.52, "HSE06": 3.71}, "last_filled_and_first_empty_levels'_shifts_from_the_wurtzite_phase_eV": {"HSE06": [-0.03, -0.36]}}}, "r²SCAN+rVV10_structure_of_the_wurtzite_phase": {"cell_A": [[10.101, 0.0, 0.0], [0.0, 11.663, 0.0], [0.0, 0.0, 10.275]], "fractional_positions": {"Al": "0.9988 0.0062 0.9916; 0.1650 0.2398 0.9942; 0.9909 0.0086 0.5081; 0.1461 0.2542 0.5098; 0.9935 0.1683 0.7533; 0.1544 0.4094 0.7525; 0.9923 0.6704 0.2645; 0.1524 0.9224 0.2578; 0.9880 0.4943 0.5161; 0.9920 0.6693 0.7439; 0.1573 0.9212 0.7501; 0.3338 0.1739 0.2629; 0.5059 0.4086 0.2653; 0.5155 0.2486 0.5048; 0.5035 0.7519 0.9994; 0.5164 0.9223 0.2559; 0.5071 0.9111 0.7509; 0.8347 0.2507 0.9880; 0.6801 0.0014 0.5105; 0.8357 0.2501 0.5180; 0.6778 0.1636 0.7458; 0.8311 0.4152 0.7493; 0.6616 0.4944 0.9966; 0.8407 0.9108 0.2590; 0.6840 0.4991 0.5101; 0.8328 0.7447 0.5078; 0.6752 0.6669 0.7566; 0.8424 0.9190 0.7419", "Lu": "0.0030 0.1569 0.2450; 0.1572 0.4095 0.2449; 0.9912 0.4957 0.9810; 0.1511 0.7622 0.0065; 0.1485 0.7599 0.4917; 0.3341 0.9983 0.0069; 0.5036 0.2513 0.9995; 0.3358 0.0050 0.4784; 0.3276 0.1621 0.7312; 0.5099 0.4171 0.7324; 0.3345 0.4950 0.0014; 0.3353 0.6748 0.2463; 0.3273 0.4887 0.4907; 0.5191 0.7550 0.5015; 0.3284 0.6751 0.7492; 0.6779 0.9975 0.9864; 0.6727 0.1617 0.2571; 0.8307 0.4183 0.2539; 0.8326 0.7555 0.9920; 0.6703 0.6639 0.2393", "N": "0.9964 0.9821 0.1789; 0.1832 0.2335 0.1803; 0.9899 0.1682 0.4588; 0.1338 0.4079 0.4533; 0.9994 0.0075 0.6920; 0.1406 0.2554 0.6924; 0.9984 0.1677 0.9436; 0.1635 0.3941 0.9406; 0.9961 0.5236 0.1900; 0.1475 0.7618 0.2277; 0.9785 0.6511 0.4520; 0.1396 0.9401 0.4360; 0.9955 0.4996 0.7067; 0.1421 0.7627 0.7048; 0.9969 0.6673 0.9230; 0.1524 0.9343 0.9331; 0.3380 0.0035 0.2301; 0.4898 0.2514 0.2152; 0.3289 0.1950 0.4571; 0.5292 0.4090 0.4578; 0.3347 0.9739 0.6963; 0.5205 0.2358 0.6890; 0.3233 0.1700 0.9386; 0.5111 0.4226 0.9372; 0.3475 0.4884 0.2262; 0.5055 0.7733 0.1882; 0.3345 0.6725 0.4609; 0.5305 0.9311 0.4378; 0.3111 0.4913 0.7058; 0.5239 0.7523 0.7078; 0.3387 0.6785 0.9693; 0.5042 0.9020 0.9331; 0.6810 0.9842 0.1988; 0.8380 0.2511 0.1724; 0.6793 0.1643 0.4673; 0.8340 0.4088 0.4683; 0.6740 0.9975 0.6997; 0.8349 0.2505 0.7023; 0.6829 0.1724 0.9315; 0.8107 0.4075 0.9352; 0.6473 0.4852 0.1821; 0.8501 0.7576 0.2038; 0.6879 0.6529 0.4485; 0.8379 0.9148 0.4525; 0.6906 0.5135 0.6930; 0.8321 0.7533 0.6975; 0.6537 0.6558 0.9489; 0.8570 0.9259 0.9219"}}, "run_times": ["one phase's search with PET-MAD, and its r²SCAN+rVV10 relaxations in our DFT code, 6 runs (96 atoms): 188 to 539 s each on 4 vCPUs (AMD EPYC).", "one route's r²SCAN+rVV10 relaxations and elastic bands in our DFT code, with starts and steps from PET-MAD (96 atoms): 1,092 s on 4 vCPUs (AMD EPYC).", "r²SCAN+rVV10 single points in our DFT code, with a search for lower electronic states and Bader charges (96 atoms): 485 s on 8 vCPUs (AMD EPYC).", "the phases, bands and saddle relaxed again in r²SCAN, in our DFT code, with steps from PET-MAD (96 atoms): 1,107 s on 4 vCPUs (AMD EPYC).", "r²SCAN single points in our DFT code, with a search for lower electronic states (96 atoms): 118 s on 8 vCPUs (AMD EPYC).", "the phases, bands and saddle relaxed again in PBEsol, in our DFT code, with steps from PET-MAD (96 atoms): 1,117 s on 4 vCPUs (AMD EPYC).", "PBEsol single points in our DFT code, with a search for lower electronic states (96 atoms): 79 s on 8 vCPUs (AMD EPYC).", "the phases, bands and saddle relaxed again in LDA, in our DFT code, with steps from PET-MAD (96 atoms): 723 s on 4 vCPUs (AMD EPYC).", "LDA single points in our DFT code, with a search for lower electronic states (96 atoms): 73 s on 8 vCPUs (AMD EPYC).", "HSE06 single points in our DFT code, with a search for lower electronic states (96 atoms): 51 s on one H100."]}